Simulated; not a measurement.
{"step": "H in the O vacancy → the vacancy + H on a nearby anion, in a cell of charge +1", "site": "a vacancy of O", "place": "3.1 Å into the β-Ga₂O₃ from interface 2, β-Ga₂O₃(-201) over amorphous Al₂O₃", "stack": "amorphous Al₂O₃ on β-Ga₂O₃(-201)", "series": ["the step H in the O vacancy → the vacancy + H on a nearby anion, in a cell of charge +1, at the O vacancy of β-Ga₂O₃ in a stack of amorphous Al₂O₃ on β-Ga₂O₃(-201), by its depth at interface 2, β-Ga₂O₃(-201) over amorphous Al₂O₃"], "model": "The clean cell has 270 atoms and is 10.6 × 10.6 Å in the plane. It repeats 14 Å of β-Ga₂O₃ and 11 Å of amorphous Al₂O₃, with no vacuum. The periodic stack has 14 Å of β-Ga₂O₃(-201), at its own lattice, and 11 Å of amorphous Al₂O₃, with two abrupt interfaces and no hydrogen. The glass was melted and quenched between the crystal's faces, with springs to keep the crystal whole, on the learned potential NEP89, and then annealed on the learned potential PET-MAD, while a restraint kept the layers from polarising along the normal. This one was chosen from 8 that r²SCAN relaxed, by their energies, gaps, built-in fields and odd coordinations. r²SCAN aged it by keeping whichever of 350 local disturbances lowered it, and relaxed its atoms and its period. It keeps a mean in-plane tension of 4 GPa, the interfaces' own included. It is one model of many possible local structures. The Al₂O₃ has partly ordered, following the crystal, with its O in five planes, so it is no true glass, though its band edges are taken as the glass's.", "method": "Plane-wave PAW DFT in our DFT code, with waves that fade out about a cutoff of 510 eV and end at 561, the one k-point (¼, ¼, ¼) and 0.01 eV of Gaussian smearing. A model of springs sketched routes for this step, with its possible partners and the sides from which they meet. A learned potential followed those, and proposed 4 routes. The meta-GGA r²SCAN took a single point at each one's top, and relaxed the ends of each, with all atoms free in a fixed lattice. It ran a climbing-image nudged elastic band of five inner images on 2 of them, and the one with about the lowest top is given, with a preference for the named bonds and for low ends. The screened hybrid HSE06 then relaxed that route's ends and band again. The values in the double range-separated hybrid HISS are single points on HSE06's structures. A charge's periodic images are removed by this study's own solution of Komsa and Pasquarello's model for layered dielectrics. A band edge is the bulk's in the same functional, lined up by the potential in its layer. Every functional's start, top and end were solved with a search for lower electronic states. This is one step at one site of one model, and another mechanism can be lower. The energies have no vibrations, tunnelling or temperature.", "known_errors": "Against 10 measured activation energies of H₂'s reaction with dangling bonds and of the H's loss, with zero-point terms, HSE06 was 0.35 eV off on average (16% of their size). That missed our marks, but beat predicting no change between like cases. The others' mean misses were: HISS 0.36 eV (17%), r²SCAN 0.39 eV (18%). At the Si and Ge of a channel, its barriers counted from H₂ in the gas were on average 0.33 eV too low (21%), and its energies to free an H atom 0.48 eV too high (18%). Some of the measured barriers count from H₂ dissolved in the oxide, which could move that first error by 0.1 eV (6%) either way. Those are all in Si, SiGe, SiC or SiO₂, and no other material's, passivant's or step's energy was checked. In 162 cases drawn at random, a wider search from another seed found a top over 0.1 eV lower in r²SCAN for 11, by up to 1.05 eV (65% of its barrier). In 124 cases, VASP's r²SCAN barrier on the same structures differed by 0.01 eV on average (0.9%).", "conventions": "The reaction energy is the end's less the start's. Each is this route's own local minimum, with the reactants or the products side by side, and their lowest form can lie well under it. Atoms keep their numbers in the clean stack, but for added ones and the site's own H, which follow those, and z runs across the layers. Each near atom is given in one periodic image, so a bond may cross the cell's edge. An IAO charge is an atom's charge in our DFT code's intrinsic atomic orbitals. This thin cell's gap is wider than the bulk's, so it can hold a carrier on atoms that it would leave in a thick layer.", "bonds_in_HSE06": {"broken": ["Ga19–H271"], "formed": ["O141–H271"]}, "barrier_eV": {"HSE06": 2.28, "HISS": 2.57, "r²SCAN": 2.21}, "reverse_barrier_eV": {"HSE06": 1.2, "HISS": 1.22, "r²SCAN": 1.1}, "reaction_energy_eV": {"HSE06": 1.08, "HISS": 1.36, "r²SCAN": 1.11}, "agreement_of_the_functionals": {"spread_of_the_barrier": "0.36 eV, or 16% of HSE06's barrier", "all_give_the_reaction_energy_one_sign": true}, "paths": {"HSE06": {"distance_along_it_angstrom": [0.0, 0.59, 1.22, 1.89, 2.31, 2.8, 3.27], "uncorrected_energy_eV": [0.0, 0.15, 0.9, 2.28, 1.7, 1.24, 1.08], "lengths_angstrom": {"Ga12–H271": [2.52, 2.21, 2.03, 1.98, 2.09, 2.25, 2.35], "Ga19–H271": [1.62, 1.63, 1.64, 1.93, 2.21, 2.43, 2.56], "O141–H271": [3.11, 2.68, 2.1, 1.33, 1.0, 0.99, 1.01]}}, "r²SCAN": {"distance_along_it_angstrom": [0.0, 0.62, 1.25, 1.88, 2.34, 2.81, 3.24], "uncorrected_energy_eV": [0.0, 0.17, 0.97, 2.21, 1.67, 1.25, 1.11], "lengths_angstrom": {"Ga12–H271": [2.5, 2.17, 2.02, 1.98, 2.11, 2.26, 2.35], "Ga19–H271": [1.61, 1.63, 1.64, 1.93, 2.23, 2.45, 2.56], "O141–H271": [3.09, 2.64, 2.06, 1.32, 1.0, 0.99, 1.02]}}}, "hydrogen's_vibrations_in_r²SCAN": {"moving_atoms_with_all_others_held": ["H271"], "harmonic_modes_per_cm": {"start": [688, 703, 1670], "top": ["1343i", 999, 1297], "end": [1159, 1307, 2587]}, "zero_point_energy_to_add_eV": {"barrier": {"H": -0.047, "D": -0.034}, "reverse_barrier": {"H": -0.171, "D": -0.121}, "reaction_energy": {"H": 0.123, "D": 0.087}}}, "rates": {"about": "Estimates as (kT/h) exp(−barrier/kT), with any zero-point term above, and with no entropy or tunnelling. They are for atoms that already lie as at that end, so the supply of a reactant isn't in them. A barrier under 0.15 eV has none, nor has a path with no top between its ends, or an end that is held or that lies over a dip. The isotope ratio is from the harmonic partition functions of the modes above. An error of 0.1 eV is a factor of 18 at 125 °C, and of 6 at 400 °C.", "forward at 125 °C": {"log10_per_second": {"HSE06": -15.3, "HISS": -19.0, "r²SCAN": -14.5}, "spread_in_decades": 4.5, "rate_over_that_with_D_for_every_moving_H": 1.7}, "forward at 400 °C": {"log10_per_second": {"HSE06": -3.6, "HISS": -5.7, "r²SCAN": -3.0}, "spread_in_decades": 2.7, "rate_over_that_with_D_for_every_moving_H": 1.5}, "reverse at 125 °C": {"log10_per_second": {"HSE06": -0.1, "HISS": -0.4, "r²SCAN": 1.2}, "spread_in_decades": 1.6, "rate_over_that_with_D_for_every_moving_H": 4.2}, "reverse at 400 °C": {"log10_per_second": {"HSE06": 5.4, "HISS": 5.3, "r²SCAN": 6.2}, "spread_in_decades": 0.9, "rate_over_that_with_D_for_every_moving_H": 2.4}}, "electrons_in_HSE06": {"gap of β-Ga₂O₃, eV": 4.19, "start": {"iao_charges": {"H271": -0.18, "Ga19": 0.97, "Ga13": 1.12, "Ga12": 1.14, "O141": -0.75}, "localised orbitals over the valence edge of β-Ga₂O₃": [{"eV": 5.76, "spin": "both", "filling": 0.0, "largest_shares": {"H271": 0.06, "Ga19": 0.05, "Ga13": 0.04, "Ga12": 0.03}}]}, "top": {"iao_charges": {"H271": 0.19, "Ga19": 0.69, "Ga13": 1.09, "Ga12": 1.08, "O141": -0.71}, "localised orbitals over the valence edge of β-Ga₂O₃": [{"eV": 1.58, "spin": "both", "filling": 1.0, "largest_shares": {"H271": 0.22, "Ga19": 0.21, "O141": 0.13, "O94": 0.09}}, {"eV": 5.73, "spin": "both", "filling": 0.0, "largest_shares": {"Ga19": 0.07, "Ga13": 0.07, "H271": 0.05, "Ga12": 0.04}}]}, "end": {"iao_charges": {"H271": 0.38, "Ga19": 0.63, "Ga13": 1.0, "Ga12": 1.04, "O141": -0.66}, "localised orbitals over the valence edge of β-Ga₂O₃": [{"eV": 1.77, "spin": "both", "filling": 1.0, "largest_shares": {"Ga19": 0.36, "Ga13": 0.09, "Ga12": 0.07, "O100": 0.06}}, {"eV": 5.29, "spin": "both", "filling": 0.0, "largest_shares": {"Ga19": 0.08, "Ga12": 0.06, "Ga13": 0.05, "Ga4": 0.04}}]}}, "ends_in_HSE06": {"start": [{"atom": "H271", "bonds_angstrom": {"Ga19": 1.615}}, {"atom": "Ga19", "bonds_angstrom": {"H271": 1.615, "O94": 1.846, "O100": 1.851, "O68": 1.886}, "bond_angles_degrees": [106.6, 106.9, 107.2, 107.5, 113.4, 115.5]}, {"atom": "Ga13", "bonds_angstrom": {"O142": 1.892, "O122": 1.919, "O104": 1.976, "O127": 2.004, "O113": 2.085}}, {"atom": "Ga12", "bonds_angstrom": {"O141": 1.87, "O128": 1.918, "O107": 1.965, "O127": 1.985, "O118": 2.22}}, {"atom": "O141", "bonds_angstrom": {"Ga12": 1.87, "Ga4": 1.888, "Ga2": 1.967}, "bond_angles_degrees": [105.6, 119.9, 134.5]}], "end": [{"atom": "H271", "bonds_angstrom": {"O141": 1.009}}, {"atom": "Ga19", "bonds_angstrom": {"O100": 1.934, "O94": 1.988, "O68": 2.026}, "bond_angles_degrees": [97.1, 100.5, 102.0]}, {"atom": "Ga13", "bonds_angstrom": {"O142": 1.948, "O104": 1.965, "O122": 2.031, "O127": 2.061, "O113": 2.113}}, {"atom": "Ga12", "bonds_angstrom": {"O107": 1.951, "O128": 1.959, "O127": 1.988, "O118": 2.037, "O141": 2.073}}, {"atom": "O141", "bonds_angstrom": {"H271": 1.009, "Ga4": 2.062, "Ga12": 2.073, "Ga2": 2.082}, "bond_angles_degrees": [93.0, 96.0, 99.3, 102.6, 122.2, 132.1]}]}, "near_atoms_in_HSE06_angstrom": {"start": {"H271": [-0.08, -1.05, 1.23], "O141": [0.58, 0.45, -1.41], "Ga19": [-1.11, 0.04, 1.82], "Ga12": [1.79, -0.57, -0.39], "O94": [-0.57, 1.7, 1.21], "Ga4": [-1.19, 0.19, -2.0], "O142": [-1.48, -1.61, -1.31], "O107": [2.25, 0.86, 0.88], "O134": [-2.25, 1.21, -0.91], "Ga13": [-0.55, -2.89, -0.27], "O127": [1.26, -2.39, -0.97], "Ga17": [1.13, 2.02, 1.81], "O100": [-2.8, -0.45, 1.23], "Ga2": [1.12, 2.21, -2.09], "Ga9": [-1.64, 2.79, -0.03], "O118": [2.79, -1.83, 1.14], "O138": [-0.08, 3.46, -1.09], "O128": [3.56, -0.38, -1.1], "O199": [-0.57, 1.67, -3.39], "O68": [-1.2, 0.14, 3.7], "O104": [-2.09, -3.27, 0.91], "O113": [0.62, -3.92, 1.12], "Ga11": [3.86, 1.6, 0.01], "O214": [2.08, 1.47, -3.59], "O72": [-0.63, -2.63, 3.74], "Ga6": [4.54, -1.55, 0.26]}, "top, those over 0.1 Å from the start": {"H271": [0.0, 0.0, 0.0], "O141": [0.48, 0.42, -1.16], "Ga19": [-0.96, 0.0, 1.67], "Ga12": [1.87, -0.63, -0.24], "O94": [-0.59, 1.83, 1.26]}, "end, those over 0.1 Å from the start": {"H271": [0.13, 0.98, -0.34], "O141": [0.51, 0.59, -1.19], "Ga19": [-0.86, -0.24, 1.68], "Ga12": [1.82, -0.65, -0.16], "O94": [-0.47, 1.6, 1.05], "Ga4": [-1.31, 0.23, -2.09], "Ga13": [-0.53, -2.73, -0.15], "Ga2": [1.14, 2.34, -2.12]}}, "other_routes_in_r²SCAN": ["Its top lies 0.02 eV under the given one's."], "run_times": ["r²SCAN relaxation in our DFT code (270 atoms): 60 s on 16 vCPUs (AMD EPYC).", "r²SCAN single point with a search for lower states in our DFT code, 4 runs (270 atoms): 108 to 529 s each on 16 vCPUs (AMD EPYC, Intel Xeon, Intel Xeon 6975P-C).", "sketches of the reaction's routes from a model of springs: 6 s on 2 vCPUs (AMD EPYC).", "searches for saddles and their ends with a learned potential, and not DFT (270 atoms): 67 s on one shared H100.", "r²SCAN single point in our DFT code, 4 runs (270 atoms): 42 to 91 s each on 16 vCPUs (AMD EPYC, Intel Xeon).", "r²SCAN relaxation of a reaction's end in our DFT code, 8 runs (270 atoms): 72 to 206 s each on 16 vCPUs (AMD EPYC, Intel Xeon).", "r²SCAN elastic band in our DFT code, 2 runs (270 atoms): 643 to 947 s each on 16 vCPUs (Intel Xeon).", "HSE06 relaxation in our DFT code (270 atoms): 278 s on 16 vCPUs (AMD EPYC).", "HSE06 single point with a search for lower states in our DFT code, 4 runs (270 atoms): 558 to 1,138 s each on 32 vCPUs (AMD EPYC, Intel Xeon).", "HSE06 relaxation of a reaction's end in our DFT code, 2 runs (270 atoms): 280 to 392 s each on 16 vCPUs (AMD EPYC, Intel Xeon).", "HSE06 elastic band in our DFT code (270 atoms): 2,160 s on 32 vCPUs (AMD EPYC).", "HISS single point with a search for lower states in our DFT code, 4 runs (270 atoms): 729 to 1,072 s each on 32 vCPUs (AMD EPYC).", "r²SCAN displacements of hydrogen in our DFT code, 3 runs (270 atoms): 154 to 184 s each on 16 vCPUs (AMD EPYC)."]}